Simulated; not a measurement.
{"formula": "RbTiO(AsO4)", "space_group": "Pna2_1", "property": "effective masses", "method": {"name": "r²SCAN without spin–orbit coupling or phonons, as the bare bands' conductivity masses, averaged over each edge's carriers at 300 K", "program": "The DFT code and BoltzTraP2 26.3.1"}, "notes": ["A carrier's mass is the harmonic mean over directions.", "The distance to the next band is the least at one k-point, among the states within 0.1 eV of the edge.", "A density-of-states mass gives the effective density of states at 300 K, and can lie under the conductivity mass where a band isn't parabolic.", "The remaining notes are on the crystal's structure and ground state.", "In a wide-gap oxide of Ti, V, Nb, Ta, Mo or W, the gap in r²SCAN is typically 0 to 15% below the measured edge of absorption, by our tests."], "caution": "Some of these results are doubtful; see the notes after them.", "values": {"electron_mass_mₑ": 6.7, "electron_masses_by_direction_mₑ": {"along c": 3.5, "along b": 12, "along a": 14}, "electron_density_of_states_mass_mₑ": 5.9, "effective_density_of_conduction_states_at_300_K_per_cm3": 3.6e+20, "conduction_bottom_at": "Γ", "distance_to_the_next_conduction_band_eV": 0.0, "hole_mass_mₑ": 5.6, "hole_masses_by_direction_mₑ": {"along c": 3.4, "along a": 7.3, "along b": 9.3}, "hole_density_of_states_mass_mₑ": 6.1, "effective_density_of_valence_states_at_300_K_per_cm3": 3.7e+20, "valence_top_at": "Γ", "distance_to_the_next_valence_band_eV": 0.0}, "structure": {"cell": {"a": 13.274, "b": 6.7, "c": 10.761}, "sites": [["Rb", "4a", 0.1098, 0.1922, 0], ["Rb", "4a", 0.1182, 0.782, 0.2475], ["Ti", "4a", 0.128, 0.5043, 0.5678], ["Ti", "4a", 0.2473, 0.7649, 0.8186], ["As", "4a", 0.0005, 0.3312, 0.313], ["As", "4a", 0.1797, 0.0066, 0.5604], ["O", "4a", 0.0104, 0.537, 0.6795], ["O", "4a", 0.0129, 0.4925, 0.43], ["O", "4a", 0.1003, 0.8208, 0.8348], ["O", "4a", 0.1047, 0.1887, 0.2921], ["O", "4a", 0.1073, 0.2061, 0.5928], ["O", "4a", 0.1096, 0.8053, 0.5242], ["O", "4a", 0.2178, 0.5624, 0.6828], ["O", "4a", 0.2178, 0.4495, 0.4335], ["O", "4a", 0.2414, 0.5441, 0.9382], ["O", "4a", 0.2429, 0.4618, 0.1819]], "relaxed_in": "r²SCAN", "starting_structure": "a measured one from the Crystallography Open Database"}, "ground_state": {"method": "r²SCAN", "program": "dft", "energy_above_hull_meV_per_atom": 0, "magnetic_order": "none"}, "notes_on_the_results": {"on_the_method": {"known_error": "We have no test on bands as narrow as its electrons' and holes', whose masses depend strongly on the functional, and whose real carriers often hop as small polarons."}}, "run_times": {"this_property": ["r²SCAN single point with band energies, 6 runs (64 atoms, 12 k-points): from 16 s (bands at 6 k-points) to 14 min (bands at 320 k-points) on 16 vCPUs, summing to 30 min.", "BoltzTraP2, band interpolation and Boltzmann transport (64 atoms, 30 bands, 249 irreducible k-points): 10 s on 4 vCPUs (AMD EPYC).", "Together these used 8.1 vCPU-hours."]}}